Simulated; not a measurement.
{"material": "amorphous Ta₄₀Zr₄₀Ge₂₀ oxide", "nominal_atomic_percent": {"Ge": 6.25, "O": 68.75, "Ta": 12.5, "Zr": 12.5}, "how_its_cells_were_made": "The learned potential PET-MAD-S 1.6 cooled 6 melts of about 96 atoms (starting temperature 3900 to 4500 K) at 85 to 98 K/ps, with its pressure corrected to DFT's, to 45% of their starting temperature, and then to 300 K in a few ps. VASP, in r²SCAN+rVV10 without spin, then relaxed each glass's atoms and volume at 0 K. Springs kept the hot anions from pairing. So fast a quench leaves more disorder than a real glass has, and the composition may really crystallise or unmix.", "cell": "Number 3 of 6. One cell's values scatter about the glass's.", "atoms_in_the_cell": {"Ge": 6, "O": 66, "Ta": 12, "Zr": 12}, "structure": {"method": "A learned potential's quench, last relaxed in r²SCAN+rVV10 by our DFT code.", "cubic_cell_side_angstrom": 10.921, "positions_angstrom": {"Ge": [[8.59, 3.74, 5.6], [4.09, 9.69, 7.31], [2.53, 10.45, 4.62], [4.93, 10.3, 10.2], [2.2, 0.51, 8.9], [10.28, 3.87, 9.61]], "O": [[6.24, 5.18, 10.61], [6.76, 6.41, 5.47], [6.63, 10.63, 10.35], [3.14, 5.23, 3.91], [5.96, 9.54, 4.15], [7.67, 4.28, 7.07], [6.27, 8.95, 1.74], [2.1, 1.9, 7.9], [1.34, 9.98, 0.96], [8.53, 6.96, 0.55], [5.15, 9.11, 8.9], [1.92, 4.27, 6.2], [6.32, 2.03, 7.22], [0.43, 7.02, 3.49], [5.85, 5.68, 8.02], [5.89, 2.29, 10.78], [10.89, 3.27, 0.2], [5.78, 10.21, 6.75], [8.14, 10.83, 7.46], [3.56, 4.27, 10.9], [3.38, 10.89, 3.03], [2.82, 7.74, 2.05], [0.78, 2.29, 4.98], [10.63, 0.82, 6.73], [5.0, 7.19, 3.89], [7.64, 4.24, 4.28], [8.68, 1.25, 10.09], [6.25, 0.74, 2.15], [8.52, 1.99, 5.75], [3.86, 9.86, 0.59], [0.89, 1.69, 2.06], [8.15, 3.16, 1.06], [0.85, 4.13, 3.05], [4.36, 8.07, 6.59], [9.59, 2.2, 3.31], [8.23, 10.78, 4.53], [9.55, 5.06, 2.05], [3.66, 7.26, 10.48], [5.79, 1.3, 4.7], [3.85, 1.81, 1.37], [8.54, 0.05, 1.59], [3.31, 2.3, 4.11], [10.16, 4.27, 5.99], [6.89, 5.8, 2.27], [0.61, 10.83, 9.34], [8.7, 8.5, 3.05], [7.4, 8.31, 6.71], [0.12, 7.5, 0.63], [9.09, 5.08, 9.95], [7.63, 7.41, 9.09], [3.27, 10.85, 6.12], [5.02, 4.15, 5.64], [2.73, 9.77, 8.44], [0.84, 10.52, 4.29], [2.94, 5.94, 8.22], [4.47, 3.5, 8.69], [4.21, 0.75, 9.29], [0.95, 7.49, 9.21], [2.28, 1.47, 10.53], [1.5, 7.05, 6.08], [0.63, 4.53, 8.55], [10.02, 2.56, 8.47], [9.84, 6.65, 7.83], [3.15, 8.83, 4.37], [5.43, 3.53, 2.79], [9.2, 9.38, 9.35]], "Ta": [[7.0, 0.75, 6.03], [2.17, 0.64, 1.4], [1.22, 6.27, 7.75], [5.86, 8.14, 5.46], [4.08, 2.56, 10.42], [10.4, 3.31, 2.07], [7.5, 1.38, 0.55], [7.54, 9.92, 2.8], [2.12, 3.68, 4.43], [4.92, 1.84, 3.09], [5.71, 3.87, 7.28], [7.73, 5.17, 0.74]], "Zr": [[7.84, 6.37, 7.4], [0.58, 2.85, 6.98], [7.25, 9.34, 8.55], [5.89, 5.21, 3.92], [4.45, 8.87, 2.56], [9.81, 0.43, 8.61], [2.03, 8.19, 0.18], [2.24, 7.02, 4.14], [9.7, 7.45, 9.78], [9.88, 7.07, 2.22], [4.42, 5.67, 9.65], [10.21, 0.84, 4.74]]}}, "density": {"method": "The volume that VASP's r²SCAN+rVV10 gave after the learned potential's quench.", "known_error": "It was 4% from the measured density (root mean square) in 45 oxide glasses and dense films.", "g_per_cm3": 6.07}, "thermal_conductivity": {"method": "Calculated by the harmonic theory of Allen and Feldman, in r²SCAN+rVV10 without spin, by our plane-wave PAW DFT code. That relaxed the cell's atoms again at its volume, to 0.003 eV/Å, and found its force constants by perturbation theory, at 500 eV and Γ. They were interpolated to 4×4×4 wavevectors, with the long-ranged forces of the Born charges. A mode's diffusivity sums its couplings to the others by the heat flux, and we gave that sum's delta function a Gaussian's standard deviation of 1.2 meV, which is four spacings of the lower half of the modes. The modes have Bose–Einstein statistics, and the structure is frozen at every temperature. Anharmonicity, the long free paths of sound waves, any electrons' heat and a film's interfaces are left out.", "known_error": "It usually reads low, and it failed its check on films. For about 55 bulk oxide glasses at room temperature, it gave a median 0.8 of the measured value, and 0.65 to 1.1 for eight in ten. About a quarter of those were measured as diffusivities, which we multiplied by our own heat capacities. For 19 oxide and nitride films the median was 0.8 too, but that range was 0.5 to 1.6, and it predicted the changes between one laboratory's films no better than assuming none. In–Zn and In–Ga–Zn oxides read 0.45 to 0.75, and no oxide of Hf or Zr could be checked. Other temperatures are nearly unchecked, and the cold values can be much lower still, as Si₃N₄'s was at 100 K.", "at_300_k_w_per_m_k": 0.723, "along_x_y_and_z_at_300_k_w_per_m_k": [0.773, 0.632, 0.764], "by_temperature_w_per_m_k": {"100 K": 0.37, "150 K": 0.504, "200 K": 0.6, "250 K": 0.67, "300 K": 0.723, "400 K": 0.792, "500 K": 0.833, "600 K": 0.859}}, "dielectric_response": {"method": "Perturbation theory in r²SCAN+rVV10 by our DFT code, on a shifted 2×2×2 mesh, with the ions' part from the harmonic modes at Γ. One soft mode can dominate that part in a cell.", "known_error": "These weren't themselves checked against measurements. In 356 oxide cells both constants were a median 2% above those of a method in VASP, whose static constant erred by about 25% against measured oxides. That one was 1.6 to 1.8 times too high for five of nine films with much La or Zr, and only 0.4 to 0.6 of the four highest measured constants, those of Nb₂O₅, SrTa₂O₆, LaLuO₃ and a bismuth borate.", "electronic_dielectric_constant": 4.08, "static_dielectric_constant": 16.2, "mean_born_charges_e": {"Ge": 3.62, "O": -2.36, "Ta": 5.89, "Zr": 5.27}}, "run_times": ["r²SCAN+rVV10 relaxation, perturbation theory with a field and Allen–Feldman sums in our DFT code (96 atoms): 521 s on 16 vCPUs (AMD EPYC)."]}